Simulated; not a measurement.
{"formula": "K2Y2HfSe6", "space_group": "C2/m", "property": "orbital make-up of the electronic states", "method": {"name": "r²SCAN+rVV10, with Löwdin's projections of the states", "program": "our DFT code", "known_error": "In our tests on 61 crystals, our DFT code and VASP agreed within 0.05 eV on a centre and 1 point on a share nine times in ten, but another choice of orbitals often changes a share by 10 to 60% of itself, and typically moves a centre by 0.1 eV, or by 0.3 for an early metal's d and 0.7 for a metal's p."}, "notes": ["Our DFT code projects the states on free atoms' orbitals, made orthogonal by Löwdin's method, and our own script averages over energy, so counts and shares are approximate.", "A shell's centre is the mean energy of the middle 80% of its filled states, over all its element's atoms, and its marks are the means around their 10% and 90% points. Its count includes its share of the bonds, so a formally empty shell has one too.", "Energies are from the valence-band top, and states are counted down to −17 eV. A shell may have gaps between its marks, so its centre is a mean and needn't be a level. Weight in a distant band can pull a mark far out, and the centre too.", "The shares of the highest filled and the lowest empty state are means over any states that are degenerate with them. Those within 0.3 eV can differ, since a flatter band nearby can outweigh that state.", "The rest of the states lies in shells that aren't named, such as most elements' outer s, or in no orbital, as between the atoms. Most metals' empty p shells aren't projected on, so their neighbours' counts and shares take in part of that weight.", "The d shell of Y is wide enough to take in part of the neighbours' states, so its weight in the filled states can be too high.", "These states are calculated without spin–orbit coupling, which would split Hf 5d and Se 4p.", "The remaining notes are on the crystal's structure and ground state.", "The gap in r²SCAN+rVV10 is typically 20 to 30% too narrow, by our tests.", "With spin–orbit coupling a gap in r²SCAN+rVV10 is usually too narrow, so it needn't be nearer the real one than the gap without."], "values": {"filled_shells": {"K 3p": {"electrons_per_atom": 6.0, "centre_eV": -13.38, "lower_mark_eV": -13.5, "upper_mark_eV": -13.1}, "Y 4d": {"electrons_per_atom": 1.8, "centre_eV": null, "lower_mark_eV": null, "upper_mark_eV": -1.1}, "Hf 5d": {"electrons_per_atom": 2.6, "centre_eV": null, "lower_mark_eV": null, "upper_mark_eV": -1.8}, "Se 4p": {"electrons_per_atom": 4.8, "centre_eV": -1.84, "lower_mark_eV": -3.2, "upper_mark_eV": -0.7}}, "shares_within_0.3_eV_of_the_valence_band_top_percent": {"Se 4p": 94, "Y 4d": 3, "Hf 5d": 1, "the rest": 2}, "shares_within_0.3_eV_of_the_conduction_band_bottom_percent": {"Y 4d": 40, "Hf 5d": 37, "Se 4p": 13, "the rest": 10}, "shares_of_the_highest_filled_state_percent": {"Se 4p": 98, "the rest": 1}, "shares_of_the_lowest_empty_state_percent": {"Y 4d": 41, "Hf 5d": 35, "Se 4p": 12, "the rest": 11}}, "structure": {"cell": {"a": 7.016, "b": 12.061, "c": 8.052, "beta": 107.45}, "sites": [["K", "4g", 0, 0.1714, 0], ["Y", "4h", 0, 0.3331, 0.5], ["Hf", "2c", 0, 0, 0.5], ["Se", "4i", 0.2459, 0, 0.299], ["Se", "8j", 0.2287, 0.1573, 0.7026]], "relaxed_in": "r²SCAN+rVV10", "starting_structure": "a calculated one from the Alexandria database"}, "ground_state": {"method": "r²SCAN+rVV10", "program": "our DFT code", "energy_above_hull_meV_per_atom": 14, "magnetic_order": "none"}, "notes_on_the_results": {"notes": ["Part of Y 4d lies far down, among the s bands, which pull its lower mark down to −11.0 eV, and can pull its centre too, which comes out at −2.90 eV, so neither is given as a value.", "Part of Hf 5d lies far down, among the s bands, which pull its lower mark down to −9.7 eV, and can pull its centre too, which comes out at −2.97 eV, so neither is given as a value.", "The highest energy at which K 3p holds most of the states is −13.27 eV, and the next band begins 0.55 eV above that."]}, "run_times": {"this_property": ["Our DFT code, r²SCAN+rVV10 single point with density of states (11 atoms, 100 k-points, 800-point k-mesh for the density of states): 38 s on 16 vCPUs (AMD EPYC)."]}}